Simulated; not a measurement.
{"formula": "NaSbF4", "space_group": "P2_1/c", "property": "phonon spectrum", "method": {"name": "harmonic phonons by finite displacements in r²SCAN+rVV10", "program": "The DFT code for the forces and phonopy 4.13 for the interpolation, with our own scripts for the force constants and sums", "known_error": "In our tests of r²SCAN on insulators without moments, the highest optical frequency at Γ, without any longitudinal shift, was typically 1.3% from the measured one (91 crystals) and the entropy at 298 K 1.2% (62), with nine in ten within about 6 and 4%, but one soft polar mode was 30% too low."}, "notes": ["The force constants are from frozen waves at 8 distinct wavevectors, on a superlattice that is at least 10 Å across.", "The LO–TO splitting is from Born charges and ε∞ found by perturbation theory with r²SCAN.", "The optical frequencies at Γ are without the shift of the longitudinal modes.", "The sums over the modes are given whether or not the crystal survives to each temperature, and leave out anharmonicity and thermal expansion.", "An instability between the calculated wavevectors could be missed, as could a weak one to a uniform strain.", "The Debye temperature is that of a Debye spectrum with the same mean frequency, and can lie far from the usual one, which rests on the sound waves.", "The dispersion's lines are in the reciprocal axes of the conventional cell, and run from Γ up to the wave that doubles the primitive cell. A point with * is interpolated, which is least sure for the lowest branches, and can make a real mode imaginary. At ζ = 0 the longitudinal modes have their shift for that direction.", "Wavevectors q are in the reciprocal axes of the conventional cell.", "The values leave out spin–orbit coupling.", "The remaining notes are on the crystal's structure and ground state.", "The gap of a halide in r²SCAN+rVV10 is typically 25 to 35% too narrow, by our tests."], "caution": "Some of these results are doubtful; see the notes after them.", "structure": {"cell": {"a": 7.87, "b": 5.316, "c": 8.486, "beta": 97.54}, "sites": [["Na", "4e", 0.1221, 0.2203, 0.1478], ["Sb", "4e", 0.336, 0.7366, 0.3709], ["F", "4e", 0.1221, 0.5653, 0.8488], ["F", "4e", 0.1631, 0.0353, 0.9166], ["F", "4e", 0.2623, 0.5997, 0.157], ["F", "4e", 0.394, 0.0449, 0.2332]], "relaxed_in": "r²SCAN+rVV10", "starting_structure": "a measured one from the Crystallography Open Database"}, "values": {"has_imaginary_modes": null, "highest_frequency_cm-1": 577, "optical_frequencies_at_gamma_cm-1": [32, 35, 44, 47, 48, 65, 65, 72, 80, 90, 95, 97, 104, 112, 120, 122, 126, 127, 137, 145, 150, 153, 156, 157, 162, 172, 174, 180, 182, 194, 207, 214, 217, 218, 220, 223, 231, 235, 240, 241, 248, 256, 272, 273, 287, 289, 317, 323, 326, 328, 336, 339, 349, 356, 362, 369, 377, 417, 420, 424, 434, 472, 477, 504, 512, 524, 543, 557, 573], "highest_longitudinal_frequency_at_gamma_cm-1": 577, "frequencies_at_zone_boundary_cm-1": {"q = (0, 0, 1/2)": [18, 18, 36, 36, 45, 45, 56, 56, 63, 63, 72, 72, 96, 96, 101, 101, 112, 112, 122, 122, 130, 130, 148, 148, 152, 152, 157, 157, 170, 170, 189, 189, 195, 195, 216, 216, 226, 226, 230, 230, 238, 238, 244, 244, 269, 269, 283, 283, 320, 320, 322, 322, 332, 332, 351, 351, 358, 358, 375, 375, 420, 420, 432, 432, 493, 493, 510, 510, 545, 545, 571, 571], "q = (0, 1/2, 0)": [22, 22, 49, 49, 59, 59, 65, 65, 70, 70, 76, 76, 104, 104, 107, 107, 114, 114, 122, 122, 136, 136, 140, 140, 158, 158, 168, 168, 177, 177, 180, 180, 199, 199, 203, 203, 214, 214, 229, 229, 240, 240, 248, 248, 278, 278, 282, 282, 312, 312, 317, 317, 335, 335, 356, 356, 359, 359, 378, 378, 439, 439, 442, 442, 478, 478, 519, 519, 533, 533, 553, 553], "q = (1/2, 0, 0)": [25, 31, 31, 36, 41, 45, 52, 53, 58, 66, 76, 83, 89, 90, 96, 98, 106, 115, 118, 124, 135, 136, 148, 154, 155, 158, 171, 172, 172, 177, 182, 185, 189, 205, 207, 212, 222, 223, 228, 230, 231, 239, 243, 246, 269, 278, 280, 288, 313, 327, 328, 331, 335, 336, 338, 343, 359, 362, 372, 393, 416, 420, 426, 435, 472, 478, 503, 516, 538, 564, 565, 574], "q = (1/2, 0, 1/2)": [25, 25, 33, 33, 40, 40, 52, 52, 72, 72, 78, 78, 91, 91, 98, 98, 114, 114, 122, 122, 126, 126, 142, 142, 157, 157, 168, 168, 173, 173, 182, 182, 203, 203, 213, 213, 222, 222, 226, 226, 238, 238, 244, 244, 276, 276, 294, 294, 309, 309, 327, 327, 333, 333, 342, 342, 358, 358, 382, 382, 418, 418, 435, 435, 491, 491, 516, 516, 538, 538, 573, 573], "q = (1/2, 1/2, 0)": [34, 34, 39, 39, 61, 61, 65, 65, 74, 74, 79, 79, 96, 96, 108, 108, 115, 115, 128, 128, 140, 140, 147, 147, 160, 160, 167, 167, 173, 173, 183, 183, 195, 195, 201, 201, 216, 216, 222, 222, 237, 237, 255, 255, 278, 278, 284, 284, 312, 312, 317, 317, 335, 335, 354, 354, 359, 359, 376, 376, 432, 432, 445, 445, 478, 478, 508, 508, 543, 543, 553, 553], "q = (0, 1/2, 1/2)": [39, 39, 47, 47, 57, 57, 64, 64, 68, 68, 74, 74, 104, 104, 105, 105, 118, 118, 119, 119, 126, 126, 138, 138, 163, 163, 165, 165, 180, 180, 190, 190, 199, 199, 202, 202, 220, 220, 226, 226, 236, 236, 246, 246, 281, 281, 284, 284, 308, 308, 319, 319, 334, 334, 356, 356, 362, 362, 376, 376, 432, 432, 440, 440, 495, 495, 515, 515, 539, 539, 546, 546], "q = (1/2, 1/2, 1/2)": [47, 47, 51, 51, 55, 55, 60, 60, 68, 68, 73, 73, 106, 106, 106, 106, 113, 113, 121, 121, 138, 138, 145, 145, 162, 162, 167, 167, 176, 176, 193, 193, 194, 194, 201, 201, 219, 219, 219, 219, 234, 234, 253, 253, 283, 283, 283, 283, 312, 312, 312, 312, 342, 342, 343, 343, 368, 368, 370, 370, 425, 425, 442, 442, 497, 497, 509, 509, 543, 543, 547, 547]}, "dispersion_cm-1": {"(ζ, 0, 0)": {"ζ = 0": [0, 0, 0, 32, 35, 44, 47, 48, 65, 65, 72, 80, 90, 95, 98, 104, 112, 120, 122, 126, 127, 137, 145, 152, 153, 157, 162, 163, 172, 174, 182, 182, 194, 207, 215, 217, 218, 220, 226, 231, 235, 240, 248, 249, 272, 273, 273, 287, 317, 323, 326, 327, 328, 339, 349, 353, 356, 362, 369, 391, 417, 422, 424, 434, 472, 477, 504, 512, 543, 557, 572, 572], "ζ = 1/4*": [14, 18, 28, 36, 41, 44, 45, 50, 60, 67, 73, 78, 90, 96, 96, 102, 108, 119, 121, 123, 132, 137, 145, 153, 155, 159, 163, 165, 174, 179, 182, 183, 190, 207, 209, 215, 220, 225, 226, 230, 232, 239, 246, 248, 270, 276, 276, 287, 315, 327, 327, 327, 330, 337, 346, 347, 358, 362, 371, 392, 417, 421, 425, 434, 472, 478, 503, 514, 540, 559, 570, 573], "ζ = 1/2": [25, 31, 31, 36, 41, 45, 52, 53, 58, 66, 76, 83, 89, 90, 96, 98, 106, 115, 118, 124, 135, 136, 148, 154, 155, 158, 171, 172, 172, 177, 182, 185, 189, 205, 207, 212, 222, 223, 228, 230, 231, 239, 243, 246, 269, 278, 280, 288, 313, 327, 328, 331, 335, 336, 338, 343, 359, 362, 372, 393, 416, 420, 426, 435, 472, 478, 503, 516, 538, 564, 565, 574]}, "(0, ζ, 0)": {"ζ = 0": [0, 0, 0, 33, 35, 44, 47, 48, 65, 65, 72, 80, 90, 95, 97, 107, 112, 121, 122, 126, 127, 142, 145, 150, 156, 157, 159, 162, 172, 174, 180, 182, 194, 211, 214, 217, 218, 220, 223, 231, 235, 241, 248, 250, 256, 272, 273, 287, 289, 317, 326, 328, 336, 336, 349, 356, 357, 369, 377, 384, 421, 424, 434, 468, 472, 477, 512, 524, 530, 543, 557, 572], "ζ = 1/4*": [14, 23, 23, 49, 55, 55, 58, 61, 66, 70, 76, 77, 90, 96, 99, 104, 114, 118, 121, 123, 131, 141, 145, 145, 151, 155, 161, 169, 175, 177, 181, 188, 194, 203, 206, 210, 212, 219, 223, 234, 239, 240, 247, 248, 265, 278, 278, 286, 299, 314, 320, 326, 335, 337, 354, 355, 359, 365, 374, 383, 427, 430, 438, 459, 475, 478, 513, 525, 528, 544, 549, 565], "ζ = 1/2": [22, 22, 49, 49, 59, 59, 65, 65, 70, 70, 76, 76, 104, 104, 107, 107, 114, 114, 122, 122, 136, 136, 140, 140, 158, 158, 168, 168, 177, 177, 180, 180, 199, 199, 203, 203, 214, 214, 229, 229, 240, 240, 248, 248, 278, 278, 282, 282, 312, 312, 317, 317, 335, 335, 356, 356, 359, 359, 378, 378, 439, 439, 442, 442, 478, 478, 519, 519, 533, 533, 553, 553]}, "(0, 0, ζ)": {"ζ = 0": [0, 0, 0, 32, 35, 44, 47, 48, 65, 65, 72, 80, 90, 95, 98, 104, 112, 120, 122, 126, 127, 137, 145, 150, 153, 156, 157, 162, 172, 174, 182, 185, 194, 207, 216, 217, 218, 220, 231, 235, 239, 240, 242, 248, 262, 272, 273, 287, 317, 323, 323, 326, 328, 339, 349, 349, 356, 362, 369, 383, 417, 424, 428, 434, 472, 504, 504, 512, 543, 557, 565, 572], "ζ = 1/4*": [10, 16, 31, 32, 37, 47, 47, 49, 62, 69, 70, 76, 93, 97, 99, 102, 114, 117, 118, 127, 127, 140, 141, 150, 151, 153, 156, 164, 172, 173, 183, 187, 192, 204, 216, 216, 220, 225, 230, 233, 240, 240, 243, 246, 264, 271, 276, 286, 318, 322, 322, 325, 328, 336, 350, 350, 356, 361, 370, 380, 418, 422, 430, 433, 480, 501, 505, 513, 543, 552, 568, 572], "ζ = 1/2": [18, 18, 36, 36, 45, 45, 56, 56, 63, 63, 72, 72, 96, 96, 101, 101, 112, 112, 122, 122, 130, 130, 148, 148, 152, 152, 157, 157, 170, 170, 189, 189, 195, 195, 216, 216, 226, 226, 230, 230, 238, 238, 244, 244, 269, 269, 283, 283, 320, 320, 322, 322, 332, 332, 351, 351, 358, 358, 375, 375, 420, 420, 432, 432, 493, 493, 510, 510, 545, 545, 571, 571]}}, "density_of_states": {"bin_width_cm-1": 40, "percent_of_modes": [4, 13, 9, 10, 11, 12, 6, 7, 9, 4, 5, 2, 5, 4, 1]}, "mean_frequency_cm-1": 240, "mean_frequency_by_element_cm-1": {"Na": 189, "Sb": 159, "F": 273}, "debye_temperature_of_the_mean_frequency_K": 460, "widest_gap_cm-1": 13, "branch_groups": [{"branches": 60, "range_cm-1": [0, 403], "kinetic_energy_percent": {"F": 62, "Na": 20, "Sb": 18}}, {"branches": 12, "range_cm-1": [416, 577], "kinetic_energy_percent": {"F": 89, "Sb": 10}}], "zero_point_energy_meV_per_atom": 44.6, "vibrational_free_energy_meV_per_atom": {"50 K": 44, "100 K": 40, "200 K": 24, "298 K": -2, "600 K": -120, "1000 K": -336}, "vibrational_entropy_J_per_K_mol_atoms": {"50 K": 3.9, "100 K": 10.0, "200 K": 20.9, "298 K": 29.1, "600 K": 45.2, "1000 K": 57.7}, "isochoric_heat_capacity_J_per_K_mol_atoms": {"50 K": 6.0, "100 K": 12.2, "200 K": 19.0, "298 K": 21.7, "600 K": 24.0, "1000 K": 24.6}, "isochoric_specific_heat_at_298_K_J_per_g_K": 0.591, "mean_on_site_force_constant_N_per_m": {"Na": 55, "Sb": 338, "F": 109}, "rms_displacement_along_one_axis_at_298_K_Å": null, "rms_displacement_along_one_axis_at_0_K_Å": null, "rms_displacement_by_axis_at_298_K_Å": null}, "ground_state": {"method": "r²SCAN+rVV10", "program": "dft", "energy_above_hull_meV_per_atom": 0, "magnetic_order": "none"}, "notes_on_the_results": {"notes": ["The zone's boundary is listed only where a wave doubles the cell. The softest mode there has 47% of its kinetic energy on Sb and 44% on F, and moves the atoms mostly along b. F moves furthest.", "A mode at Γ or on the zone's boundary is too soft, beside the calculation's noise, to be sure of its frequency or that it's real, so the displacements are unsettled and may be far off, and the sums at 50 to 200 K are less sure than the rest.", "The remaining notes are on the crystal's structure and ground state.", "Its volume ends 8% smaller than in the measured structure from which it began. The calculation leaves out thermal and zero-point expansion.", "Learned potentials relaxed some other structures of this formula and put them higher, and DFT didn't calculate them, so one may still be lower."]}, "run_times": {"this_property": ["r²SCAN+rVV10 single point, 163 runs: from 10 s (24 atoms, 64 k-points) to 39 s (48 atoms, 32 k-points) on 16 vCPUs, summing to 70 min.", "r²SCAN DFPT permittivity and Born charges with their ground state (24 atoms, 32 k-points, further k-points of its own for the field's response): 19 s on 16 vCPUs (AMD EPYC).", "phonopy, phonon spectrum and thermal properties from given force constants (24 atoms): 6 s on 4 vCPUs (AMD EPYC).", "phonopy, phonon density of states from given force constants (24 atoms): 3 s on 4 vCPUs (AMD EPYC).", "phonopy, phonon dispersion from given force constants (24 atoms): 2 s on 4 vCPUs (AMD EPYC).", "Together these used 19 vCPU-hours."]}}